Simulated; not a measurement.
{"material": "amorphous Hf₅₀Y₂₈Ti₁₄Zr₈ oxide", "family": "amorphous high-κ oxides", "design": {"base": "Hf", "second": "Ti", "second_percent": 14, "third": "Zr", "third_percent": 8, "fourth": "Y", "fourth_percent": 28, "nitrogen": 0}, "nominal_atomic_percent": {"Hf": 17.48, "O": 65.03, "Ti": 4.9, "Y": 9.79, "Zr": 2.8}, "method": "One cell of this glass, which learned potentials quenched from the melt and DFT then relaxed. One cell's values scatter about the glass's. Springs kept the hot anions from pairing. So fast a quench leaves more disorder than a real glass has, and the composition may really crystallise or unmix. VASP then calculated the cells in r²SCAN+rVV10 at one k-point, without spin. A cell counts as relaxed if no force is over 0.15 eV/Å. A learned potential proposes how the ions follow a strain or a field, and directions in which it slides are pinned. That can leave one cell's modulus a fifth too high. The moduli are Voigt's averages, an upper bound. Neighbours are counted within 1.32 times the cation's usual distance to its three nearest anions, and their means are over the cations. The mean bond length averages each kind of bond's median. The formation energy is from the elements' crystals and molecules, whose runs had their own cutoff and k-meshes, with no correction. The electrons' responses are plain r²SCAN's. The spectrum is of independent electrons on a finer mesh, with the empty bands raised by HSE06's shift. Tauc's line is fitted where α is 30,000 to 200,000 per cm, and no gap is given where it ends well below the cells' lowest transitions. The index is at 633 nm, from ε∞ in a finite field, with that spectrum's dispersion.", "check_against_measurements": {"summary": "Against measurements on dense films and bulk glasses of oxides and oxynitrides, this method's mean error, and its root-mean-square error in a change, were: density 1% low and 5% (45 cases); Young's modulus 18% low and 21% (29 cases); index 1% high and 3% (34 cases); dielectric constant κ 3% low and 37% (76 cases); Tauc gap 13% low and 23% (31 cases, and 1 with no value). Over amorphous materials of all sorts, they were 1% high and 2% for 50 bond lengths, and 1% high and 13% for 53 coordination numbers. No formation energy or thermal conductivity was compared.", "properties": {"density": {"bar": "met", "least_change_taken_as_resolved": "12%"}, "Young's modulus": {"bar": "missed, with an error in a change of 21% (23% among films), against a bar of 11% and 64% for predicting no change", "least_change_taken_as_resolved": "26%"}, "refractive index": {"bar": "missed, with an error in a change of 4.1% among films, against a bar of 3.5% and 19% for predicting no change", "least_change_taken_as_resolved": "7%"}, "dielectric constant κ": {"bar": "missed, with an error in a change of 37% (45% among films), against a bar of 15% and 90% for predicting no change", "least_change_taken_as_resolved": "57%"}, "Tauc gap": {"bar": "missed, with an error in a change of 23%, against a bar of 9% and 39% for predicting no change", "least_change_taken_as_resolved": "26%"}, "mean bond length": {"bar": "missed, with an error in a change of 2.7% among films, against a bar of 2% and 22% for predicting no change", "least_change_taken_as_resolved": "4%"}, "mean coordination number": {"bar": "missed, with an error in a change of 13% (15% among films), against a bar of 10% and 69% for predicting no change", "least_change_taken_as_resolved": "17%"}}}, "atoms_in_the_cell": {"Hf": 18, "O": 67, "Ti": 5, "Y": 10, "Zr": 3}, "density_g_per_cm3": 7.249, "youngs_modulus_gpa": 143.559, "mean_coordination": 6.222, "mean_bond_length_angstrom": 2.136, "formation_energy_ev_per_atom": -3.731, "bulk_modulus_gpa": 129.223, "shear_modulus_gpa": 54.592, "failures": [], "structure_from_the_learned_potential": {"cubic_cell_side_angstrom": 10.942, "positions_angstrom": {"Hf": [[5.938, 10.912, 6.716], [10.494, 2.37, 2.482], [9.198, 7.573, 2.019], [4.244, 9.1, 4.66], [9.243, 7.381, 9.777], [5.607, 2.652, 9.269], [8.463, 1.983, 10.872], [8.509, 4.851, 4.451], [0.681, 3.886, 5.306], [4.228, 2.687, 5.815], [1.672, 9.379, 6.473], [9.532, 10.019, 7.317], [6.994, 5.891, 7.798], [1.629, 7.599, 9.839], [1.753, 5.301, 2.188], [2.122, 0.614, 3.544], [9.603, 10.247, 4.106], [3.475, 9.932, 0.985]], "O": [[8.866, 6.75, 7.746], [2.121, 10.795, 10.581], [6.161, 5.517, 1.17], [4.363, 10.052, 2.888], [2.864, 6.265, 8.779], [7.921, 9.227, 3.108], [2.304, 2.964, 6.731], [1.775, 0.375, 7.397], [5.55, 6.499, 9.067], [5.341, 7.476, 4.124], [9.015, 3.548, 1.136], [10.444, 8.96, 2.795], [3.467, 1.26, 4.788], [10.203, 3.961, 3.664], [6.744, 3.848, 8.005], [6.695, 3.251, 0.072], [2.484, 8.919, 8.409], [0.109, 8.605, 7.654], [0.103, 0.376, 2.841], [0.234, 6.641, 2.602], [4.157, 4.747, 6.787], [6.085, 1.451, 2.877], [5.514, 9.768, 0.726], [10.229, 0.737, 8.319], [5.481, 9.951, 8.568], [7.326, 3.715, 3.227], [1.793, 5.995, 0.253], [7.219, 5.794, 5.701], [6.323, 7.79, 6.838], [2.071, 4.778, 4.147], [1.344, 2.986, 9.274], [10.309, 1.397, 0.579], [3.519, 4.308, 1.405], [10.074, 5.325, 5.663], [8.833, 8.952, 5.592], [3.948, 3.933, 9.516], [8.229, 6.622, 3.449], [0.882, 3.565, 1.374], [10.624, 2.737, 6.71], [10.859, 10.489, 5.694], [1.041, 2.276, 4.007], [7.728, 0.302, 0.896], [8.645, 9.149, 8.907], [7.935, 0.252, 6.85], [0.711, 7.767, 5.252], [1.338, 5.26, 6.901], [4.753, 3.882, 4.28], [10.885, 8.397, 10.696], [2.207, 9.677, 4.475], [6.057, 1.682, 5.573], [4.012, 10.037, 6.498], [7.248, 1.3, 9.289], [9.415, 6.034, 0.66], [4.77, 1.602, 7.652], [3.287, 7.699, 5.959], [2.746, 7.035, 3.08], [8.742, 1.119, 3.673], [0.04, 6.281, 9.129], [7.885, 5.698, 9.756], [1.854, 9.369, 2.003], [2.907, 1.09, 1.813], [8.202, 8.304, 0.412], [8.203, 3.144, 5.534], [9.325, 3.162, 9.436], [6.143, 9.887, 4.943], [3.388, 8.145, 10.839], [4.402, 1.383, 10.342]], "Ti": [[2.795, 4.549, 7.94], [0.761, 1.84, 7.85], [7.694, 4.932, 0.457], [1.23, 8.031, 3.432], [7.304, 2.147, 4.25]], "Y": [[4.222, 5.924, 10.744], [5.388, 3.477, 2.219], [7.037, 9.997, 10.137], [3.89, 5.886, 4.791], [0.24, 10.335, 0.782], [10.745, 4.407, 10.463], [3.455, 0.029, 8.756], [2.661, 2.513, 0.147], [4.408, 7.938, 7.901], [8.532, 2.358, 7.558]], "Zr": [[6.442, 10.485, 2.389], [10.786, 6.652, 6.937], [7.18, 7.835, 4.984]]}}, "structure_relaxed_by_dft": {"cubic_cell_side_angstrom": 10.922, "positions_angstrom": {"Hf": [[5.918, 10.891, 6.699], [10.477, 2.369, 2.475], [9.196, 7.564, 2.006], [4.235, 9.097, 4.65], [9.211, 7.36, 9.757], [5.597, 2.648, 9.258], [8.459, 1.981, 10.846], [8.496, 4.836, 4.436], [0.68, 3.87, 5.298], [4.224, 2.689, 5.81], [1.672, 9.368, 6.465], [9.505, 9.984, 7.303], [6.97, 5.877, 7.775], [1.611, 7.584, 9.817], [1.751, 5.29, 2.196], [2.127, 0.608, 3.534], [9.594, 10.232, 4.098], [3.482, 9.941, 0.982]], "O": [[8.839, 6.738, 7.723], [2.112, 10.79, 10.564], [6.154, 5.51, 1.161], [4.35, 10.06, 2.884], [2.849, 6.249, 8.768], [7.932, 9.197, 3.108], [2.308, 2.963, 6.721], [1.764, 0.376, 7.383], [5.532, 6.481, 9.055], [5.329, 7.474, 4.095], [9.005, 3.527, 1.151], [10.44, 8.948, 2.792], [3.457, 1.243, 4.802], [10.199, 3.965, 3.654], [6.733, 3.83, 7.983], [6.682, 3.238, 0.076], [2.477, 8.907, 8.396], [0.115, 8.592, 7.657], [0.103, 0.375, 2.84], [0.233, 6.633, 2.584], [4.167, 4.738, 6.781], [6.061, 1.445, 2.869], [5.513, 9.741, 0.736], [10.196, 0.731, 8.316], [5.464, 9.933, 8.549], [7.316, 3.701, 3.21], [1.771, 5.98, 0.25], [7.199, 5.77, 5.683], [6.294, 7.762, 6.81], [2.077, 4.769, 4.151], [1.343, 2.993, 9.251], [10.309, 1.402, 0.567], [3.513, 4.321, 1.408], [10.048, 5.294, 5.667], [8.818, 8.923, 5.592], [3.943, 3.918, 9.508], [8.238, 6.61, 3.443], [0.884, 3.563, 1.376], [10.602, 2.714, 6.688], [10.837, 10.472, 5.691], [1.044, 2.272, 3.997], [7.736, 0.297, 0.901], [8.619, 9.125, 8.891], [7.915, 0.241, 6.829], [0.701, 7.755, 5.237], [1.34, 5.251, 6.886], [4.748, 3.871, 4.264], [10.853, 8.37, 10.7], [2.197, 9.656, 4.469], [6.042, 1.685, 5.567], [3.995, 10.025, 6.487], [7.235, 1.295, 9.269], [9.398, 6.007, 0.657], [4.763, 1.599, 7.641], [3.275, 7.694, 5.939], [2.741, 7.016, 3.064], [8.718, 1.107, 3.659], [0.028, 6.275, 9.106], [7.862, 5.692, 9.734], [1.869, 9.38, 2.014], [2.911, 1.111, 1.807], [8.171, 8.281, 0.411], [8.199, 3.125, 5.509], [9.312, 3.171, 9.412], [6.137, 9.877, 4.917], [3.368, 8.141, 10.822], [4.404, 1.367, 10.339]], "Ti": [[2.788, 4.534, 7.927], [0.74, 1.828, 7.85], [7.682, 4.927, 0.459], [1.232, 8.031, 3.417], [7.285, 2.141, 4.24]], "Y": [[4.2, 5.93, 10.737], [5.375, 3.459, 2.205], [7.017, 9.983, 10.115], [3.894, 5.879, 4.785], [0.239, 10.319, 0.78], [10.74, 4.412, 10.448], [3.449, 0.031, 8.74], [2.652, 2.519, 0.147], [4.396, 7.916, 7.888], [8.505, 2.348, 7.539]], "Zr": [[6.444, 10.461, 2.396], [10.76, 6.639, 6.913], [7.17, 7.81, 4.955]]}}, "run_times": ["melt and quench on the learned potential PET-MAD-S 1.6 (with VASP's single points, to correct its pressure), 6 runs (100 to 103 atoms): 4,330 to 12,809 s each on 4 vCPUs (AMD EPYC, Intel Xeon).", "r²SCAN+rVV10 relaxation in VASP, 6 runs (100 to 103 atoms): 393 to 1,565 s each on 16 vCPUs (AMD EPYC, Intel Xeon).", "r²SCAN response to a field in VASP, 4 runs (100 to 103 atoms): 869 to 2,163 s each on 16 vCPUs (AMD EPYC, Intel Xeon).", "r²SCAN+rVV10 force constants in VASP, 4 runs (100 to 103 atoms): 525 to 1,603 s each on 16 vCPUs (AMD EPYC, Intel Xeon).", "r²SCAN+rVV10 elastic constants in VASP, 6 runs (100 to 103 atoms): 641 to 1,733 s each on 16 vCPUs (AMD EPYC, Intel Xeon).", "HSE06 levels in VASP, 4 runs (100 to 103 atoms): 214 to 301 s each on 16 vCPUs (AMD EPYC, Intel Xeon).", "r²SCAN optical spectrum in VASP, 4 runs (100 to 103 atoms): 503 to 1,162 s each on 16 vCPUs (AMD EPYC, Intel Xeon)."]}